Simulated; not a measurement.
{"formula": "Y3Au7Si4", "space_group": "C2/m", "property": "Bader charges", "method": {"name": "r²SCAN, with Bader's analysis of the density", "program": "our DFT code", "known_error": "In our tests on over 100 crystals, our DFT code's and VASP's mean charges of an element differed by 0.01 e in the median, and by about 0.3 e at most, in perchlorates, where our DFT code's match a calculation with all the electrons."}, "notes": ["Sites are numbered by element in the order of the structure's list, and are given only where an element's atoms differ by 0.05 e or more.", "A Bader charge is not an oxidation state: in a salt it's usually smaller, and in an alloy it also counts how the atoms share the space.", "Our own script averages the atoms' charges, and gives any maximum of the density on a bond between two like atoms of a non-metal or metalloid to those atoms.", "Electrons between the atoms, as in an electride, count as an atom's unless the density has a maximum there.", "The values leave out spin–orbit coupling."], "values": {"mean_charges_e": {"Y": 1.8, "Au": -0.87, "Si": 0.17}, "charges_of_unlike_sites_e": {"Au1": -0.73, "Au2": -0.92, "Au3": -1.08, "Au4": -0.67, "Si1": 0.11, "Si2": 0.22}, "mean_basin_volumes_Å3": {"Y": 15.0, "Au": 22.0, "Si": 15.6}}, "structure": {"cell": {"a": 15.896, "b": 4.266, "c": 9.507, "beta": 125.88}, "sites": [["Y", "2a", 0, 0, 0], ["Y", "4i", 0.3146, 0, 0.3163], ["Au", "2c", 0, 0, 0.5], ["Au", "4i", 0.1559, 0, 0.4111], ["Au", "4i", 0.3184, 0, 0.962], ["Au", "4i", 0.4942, 0, 0.7129], ["Si", "4i", 0.1207, 0, 0.8373], ["Si", "4i", 0.3347, 0, 0.7195]], "relaxed_in": "r²SCAN", "starting_structure": "a calculated one from the Alexandria database"}, "ground_state": {"method": "r²SCAN", "program": "our DFT code", "energy_above_hull_meV_per_atom": 27, "magnetic_order": "none"}, "run_times": {"this_property": ["Our DFT code, r²SCAN single point with Bader charges (14 atoms, 400 k-points): 25 s on 16 vCPUs (AMD EPYC)."]}}